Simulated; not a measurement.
{"material": "amorphous HfSiO₄", "defect": "Y in place of Hf", "method": "These results are calculated by density functional theory, in the hybrid HSE06 unless a key names another functional. The film is modelled by 6 periodic cells, with no surface, which were chosen from 8 for a low energy, a wide gap and few dangling bonds. First the learned potential PET-MAD-S 1.6 quenched them from the melt at about 70 K/ps, with springs to keep hot anions from pairing. r²SCAN then aged each by keeping whichever of over 100 local disturbances lowered it, and r²SCAN+rVV10 relaxed it to zero stress. Plain r²SCAN then relaxed its atoms once more. Each site is a random Hf atom of a cell. The film only relaxes about the defect, and isn't melted or annealed with it, so an impurity that was there during growth may be bonded otherwise. Our plane-wave PAW DFT code relaxed each charge at fixed volume and spin, first in r²SCAN (500 eV) from distorted starts and from the neighbouring charges' structures, and then in HSE06 (450 eV) from the best of those, at Γ. Spin–orbit coupling and zero-point motion are left out. Charged cells have Kumagai and Oba's correction, and vertical levels that of Gake et al., both in our own code, with the film's dielectric constants from perturbation theory in r²SCAN, at Γ in one to three of its cells.", "known_error": "In our tests, mostly on vacancies, H and main-group guests in oxides and nitrides, a site's thermodynamic level in HSE06 moved by 0.05 eV in VASP at the same structures (root mean square), by 0.2 in a cell four times as large, and by 0.2 with 60% more starts, which moved a mean of six sites by 0.1. Most hardly moved, and a few by 1 eV or more. Those starts moved HSE06's vertical levels by 0.4 eV, and formation energies in both HSE06 and r²SCAN by 0.2, apart from two sites in Si₃N₄. Where we compared them, HSE06's gaps of such cells lay from about 1.5 eV under measured ones (SiO₂ and AlN) to about 1 over (Nb₂O₅), so whether a level near an edge is in a real film's gap isn't settled.", "check_against_measurements": "In HSE06, eleven vertical levels in amorphous oxides were 0.9 eV from measured absorption, photoemission and detrapping energies (root mean square), which misses our bar of 0.6, though an absorption also has the attraction that these leave out. The error in a change was 1.2 eV, against 2.1 for predicting none. HSE06's thermodynamic levels in two silicate glasses failed against redox potentials in melts: under 80% of pairs were in order, and changes were worse than predicting none. A melt compensates each charge and these cells don't, and the errors follow the defect's charge, by about 1 eV for each unit.", "definitions": "A level is the Fermi level at which two relaxed charges are equal in energy, whatever barrier lies between them. A vertical level keeps the atoms of its first charge, and has no attraction between electron and hole. Each method's edges are its own highest filled and lowest empty levels of the same cell with nothing added. They can be tail states, and they and the film's own traps can lie on the miscoordinated atoms that a fast quench leaves. U is the level at which a charge gains an electron less that at which it loses one. It is given only at sites where every carrier is on or beside the defect, and the spin on the Y changes in both steps with no bond between anions made or broken, so its mean needn't be the difference of the mean levels. A carrier counts as spread if under about half of it lies in a sphere of 15 atoms' volume. So small a cell can't hold a shallow, hydrogen-like state. A state with no unpaired electron is spin-restricted. Each method has its own state of each charge, which is the lowest that it found, except that one with a spread carrier has to be 0.7 eV lower to count, and one with a carrier trapped elsewhere 0.5 eV. Charges that weren't tried can be lower, as the film itself can trap further carriers. A bond is any contact within 0.45 Å of the covalent radii's sum that no third atom bridges at over 80°. Formation energies have the Fermi level at the method's own valence edge, and exchange atoms with hcp Y and hcp Hf. They leave out what the glass itself gained, where undoing the defect shows a gain. If the Y held all the change, its formal valence would be the charge plus 4. An atom's spin or share is that in its Voronoi cell.", "charges_tried": ["0", "−1"], "site": "1 of 6", "place_angstrom": [5.27, 6.72, 6.67], "bonds_of_the_Hf_that_was_there_in_r2scan": "O at 1.93, O at 2.01, O at 2.12, O at 2.13, O at 2.28, O at 2.32 Å", "the_host_cells_atoms_by_number_of_bonds_in_r2scan": {"Hf": {"5": 2, "6": 12, "7": 2, "8": 2}, "O": {"2": 36, "3": 31, "4": 5}, "Si": {"4": 17, "5": 1}}, "structure_before_relaxing_made_from_the_r2scan_host": {"lattice_angstrom": [[11.572, 0.355, 0.356], [0.357, 11.033, -0.283], [0.352, -0.285, 11.253]], "positions_angstrom": {"Hf1": [3.25, 3.2, 6.67], "Hf2": [8.77, 5.44, 6.01], "Hf3": [0.59, 6.2, 6.61], "Hf4": [2.67, 8.62, 6.15], "Hf5": [2.84, 6.57, 9.41], "Hf6": [0.67, 9.71, -0.12], "Hf7": [3.5, 2.41, 3.36], "Hf8": [0.32, 1.63, 1.77], "Hf9": [6.57, 3.13, 6.55], "Hf10": [3.47, 0.75, 0.31], "Hf11": [0.49, 3.52, 4.79], "Hf12": [10.59, 7.65, 10.1], "Hf13": [1.68, 0.74, 9.2], "Hf14": [11.48, 4.37, 10.07], "Hf15": [1.31, 0.48, 5.88], "Hf16": [6.05, 4.79, 9.26], "Hf17": [9.54, 1.51, 6.75], "O18": [0.95, 11.45, 3.17], "O19": [2.25, 2.2, 5.0], "O20": [1.36, 9.3, 1.7], "O21": [9.23, 7.22, 6.86], "O22": [10.44, 0.63, 1.52], "O23": [2.72, 4.37, 1.02], "O24": [3.57, 7.61, -0.39], "O25": [12.03, 2.6, 9.55], "O26": [6.79, 7.86, 6.3], "O27": [2.51, 6.87, 7.48], "O28": [1.27, 7.74, 10.05], "O29": [8.77, 8.81, 4.76], "O30": [7.35, 1.3, 6.93], "O31": [4.82, 6.25, 8.56], "O32": [0.79, 5.78, 1.98], "O33": [4.19, 7.6, 5.08], "O34": [7.98, 6.93, 1.69], "O35": [8.7, 7.55, 10.51], "O36": [-0.24, 2.93, 3.08], "O37": [8.14, 6.01, 4.29], "O38": [10.87, 5.4, 5.78], "O39": [4.35, 8.7, 7.47], "O40": [11.38, 2.32, 6.17], "O41": [5.96, 10.83, 7.88], "O42": [2.33, 1.64, 7.45], "O43": [4.88, 3.63, 7.69], "O44": [1.59, -0.82, 7.57], "O45": [10.54, 9.04, 8.75], "O46": [7.94, 2.31, 10.97], "O47": [0.63, 8.27, 6.69], "O48": [7.37, 4.51, 2.29], "O49": [1.61, 0.21, 11.35], "O50": [9.88, 5.38, 2.55], "O51": [4.13, 5.16, 5.46], "O52": [1.75, 9.58, 4.54], "O53": [8.53, -0.8, 2.84], "O54": [9.13, 0.39, 5.13], "O55": [3.86, 10.68, 9.33], "O56": [8.26, 9.83, 7.06], "O57": [7.31, 3.33, 8.68], "O58": [2.26, 4.65, 9.83], "O59": [8.8, 3.46, 6.42], "O60": [4.78, 4.02, 10.45], "O61": [3.35, 6.24, 2.9], "O62": [3.01, 2.12, 10.37], "O63": [1.59, 4.37, 6.51], "O64": [11.44, 6.11, 8.83], "O65": [4.05, 9.95, 0.64], "O66": [9.31, 1.62, 8.73], "O67": [11.15, 5.99, 11.46], "O68": [11.04, 9.53, 3.81], "O69": [12.18, 10.65, 9.55], "O70": [4.76, 1.98, 5.74], "O71": [7.08, 1.96, 2.25], "O72": [11.33, 11.1, 6.94], "O73": [7.05, 5.64, 10.69], "O74": [2.15, 4.15, 3.54], "O75": [9.59, 4.01, 9.84], "O76": [5.38, 1.24, 0.36], "O77": [3.33, -0.32, 5.83], "O78": [6.33, 10.63, 5.29], "O79": [10.3, 9.41, 0.4], "O80": [6.86, 3.3, 4.59], "O81": [6.02, 8.14, 0.68], "O82": [4.99, 3.48, 2.77], "O83": [5.7, 8.91, 9.7], "O84": [4.37, 0.65, 3.6], "O85": [2.46, 1.77, 1.84], "O86": [7.9, 0.17, 0.53], "O87": [1.85, 6.72, 5.0], "O88": [11.48, 3.96, 0.87], "O89": [6.81, 5.27, 6.91], "Si90": [6.59, 3.31, 3.01], "Si91": [7.07, 10.86, 6.71], "Si92": [3.26, 3.67, 10.72], "Si93": [2.26, 5.2, 2.3], "Si94": [9.12, -0.37, 1.41], "Si95": [0.91, 9.81, 3.16], "Si96": [11.12, 5.43, 1.56], "Si97": [4.96, 9.76, 8.54], "Si98": [8.31, 8.41, 6.26], "Si99": [9.52, 10.05, 4.04], "Si100": [4.74, 8.7, -0.11], "Si101": [7.26, 7.19, 0.26], "Si102": [11.75, 9.94, 8.05], "Si103": [6.94, 1.49, 0.7], "Si104": [8.58, 2.77, 9.56], "Si105": [3.35, 6.29, 4.53], "Si106": [4.61, 0.39, 5.17], "Si107": [8.31, 5.74, 2.7], "Y108": [5.27, 6.72, 6.67]}}, "gap_in_hse06_ev": 5.88, "gap_in_r2scan_ev": 4.72, "levels": [{"charges": "0/−1", "above_valence_edge_in_hse06_ev": 1.15, "below_conduction_edge_in_hse06_ev": 4.73, "above_valence_edge_in_r2scan_ev": 0.49, "notes_on_hse06": ["Here a carrier lies mainly on the film's atoms beyond the defect's first neighbours at charge 0, in a trap that the film has anyway or that the defect made."]}], "states_in_hse06": [{"charge": "0", "unpaired_electrons": 1, "carriers": "some trapped elsewhere in the film", "lowest_of_the_charges_tried_at_fermi_levels": "below 1.15 eV", "formation_energy_in_r2scan_ev": 1.55, "bonds_of_the_added_Y": "O at 2.16, O at 2.21, O at 2.22, O at 2.27, O at 2.34, O at 2.70, O at 2.81 Å", "atoms_with_most_spin": [{"atom": "O44", "spin": 0.68, "from_the_added_atom_angstrom": 4.7, "bonds": "Hf at 2.13, Hf at 2.15, Hf at 2.31 Å"}, {"atom": "O77", "spin": 0.18, "from_the_added_atom_angstrom": 4.7, "bonds": "Si at 1.62, Hf at 2.11, Hf at 2.58 Å"}, {"atom": "O69", "spin": 0.1, "from_the_added_atom_angstrom": 5.9, "bonds": "Si at 1.66, Hf at 2.10, Hf at 2.35 Å"}], "other_minima": [{"uncorrected_energy_over_this_in_hse06_ev": 0.52, "unpaired_electrons": 1, "carriers": "on or beside the defect"}], "unpaired_electrons_tried_in_either_method": [1], "starts": {"HSE06": 4, "r²SCAN": 9}, "largest_force_ev_per_angstrom": 0.032, "relaxed_positions_of_atoms_that_moved_over_0.15_angstrom": {"Hf1": [3.14, 3.35, 6.65], "Hf2": [8.71, 5.57, 6.18], "Hf3": [0.36, 6.23, 6.6], "Hf6": [1.19, 9.42, -0.14], "Hf7": [3.5, 2.81, 3.35], "Hf10": [3.55, 0.88, 0.38], "O18": [1.1, 11.4, 3.21], "O20": [1.52, 9.2, 1.77], "O21": [9.79, 7.39, 6.68], "O22": [10.39, 0.89, 1.6], "O23": [2.72, 4.58, 0.9], "O24": [3.12, 8.3, -0.52], "O25": [11.95, 2.53, 9.71], "O26": [7.34, 7.46, 6.4], "O28": [1.13, 7.47, 10.01], "O30": [7.4, 1.29, 6.79], "O31": [4.87, 6.34, 9.04], "O32": [0.69, 6.02, 1.69], "O33": [4.16, 7.27, 5.16], "O34": [7.67, 6.85, 1.89], "O35": [8.66, 7.65, 10.83], "O36": [-0.46, 2.77, 3.15], "O37": [8.07, 5.85, 4.4], "O42": [2.22, 1.75, 7.45], "O43": [4.8, 4.14, 7.46], "O44": [2.0, -0.68, 7.45], "O45": [10.38, 9.11, 8.82], "O46": [8.09, 2.26, 11.04], "O47": [0.76, 8.32, 6.9], "O48": [7.61, 4.3, 2.37], "O49": [1.7, 0.07, 11.38], "O50": [9.88, 5.6, 2.63], "O51": [3.68, 4.63, 4.93], "O53": [8.7, -0.82, 2.76], "O54": [9.28, 0.35, 5.12], "O55": [3.97, 10.81, 9.34], "O57": [7.12, 3.05, 8.77], "O60": [4.76, 3.85, 10.37], "O61": [3.13, 6.3, 2.87], "O63": [1.41, 4.43, 6.56], "O64": [11.25, 6.12, 8.82], "O65": [4.24, 10.12, 0.78], "O67": [10.86, 5.92, 11.38], "O69": [12.53, 10.42, 9.38], "O70": [4.77, 1.96, 6.18], "O72": [11.47, 11.11, 7.03], "O73": [7.2, 5.53, 10.76], "O74": [1.76, 4.19, 3.24], "O75": [9.5, 3.93, 9.63], "O79": [10.62, 9.56, 0.37], "O80": [6.63, 3.24, 4.61], "O81": [5.7, 7.88, 0.59], "O82": [5.09, 3.55, 2.53], "O84": [4.44, 1.1, 3.77], "O85": [2.52, 1.9, 1.86], "O89": [7.01, 5.17, 7.32], "Si93": [2.06, 5.34, 2.14], "Si94": [9.31, -0.3, 1.37], "Si96": [10.99, 5.51, 1.5], "Si98": [8.61, 8.42, 6.19], "Si100": [4.65, 8.86, -0.12], "Si101": [7.15, 7.13, 0.38], "Si102": [11.6, 9.88, 8.12], "Si104": [8.52, 2.63, 9.53], "Si105": [3.18, 6.13, 4.49], "Si106": [4.64, 0.58, 5.27], "Y108": [5.39, 6.71, 6.93]}}, {"charge": "−1", "unpaired_electrons": 0, "lowest_of_the_charges_tried_at_fermi_levels": "above 1.15 eV", "formation_energy_in_r2scan_ev": 2.03, "correction_included_in_hse06_ev": 0.14, "bonds_of_the_added_Y": "O at 2.15, O at 2.21, O at 2.21, O at 2.30, O at 2.34, O at 2.72, O at 2.79 Å", "unpaired_electrons_tried_in_either_method": [0], "starts": {"HSE06": 2, "r²SCAN": 7}, "largest_force_ev_per_angstrom": 0.018, "relaxed_positions_of_atoms_that_moved_over_0.15_angstrom": {"Hf1": [3.14, 3.35, 6.64], "Hf2": [8.68, 5.56, 6.18], "Hf3": [0.33, 6.22, 6.61], "Hf6": [1.08, 9.44, -0.13], "Hf7": [3.51, 2.89, 3.34], "Hf10": [3.52, 0.89, 0.39], "Hf12": [10.49, 7.69, 10.22], "O18": [1.1, 11.39, 3.17], "O19": [2.24, 2.36, 4.97], "O20": [1.49, 9.18, 1.78], "O21": [9.73, 7.37, 6.7], "O22": [10.41, 0.82, 1.59], "O23": [2.72, 4.58, 0.94], "O24": [3.09, 8.34, -0.53], "O25": [11.95, 2.52, 9.66], "O26": [7.28, 7.48, 6.37], "O28": [1.09, 7.47, 10.02], "O31": [4.84, 6.36, 9.04], "O32": [0.67, 6.04, 1.66], "O33": [4.09, 7.33, 5.19], "O34": [7.64, 6.85, 1.88], "O35": [8.6, 7.63, 10.8], "O36": [-0.45, 2.76, 3.15], "O37": [8.06, 5.88, 4.39], "O38": [10.74, 5.31, 5.78], "O43": [4.79, 4.13, 7.49], "O44": [1.83, -0.7, 7.49], "O45": [10.34, 9.09, 8.84], "O46": [8.06, 2.28, 11.05], "O47": [0.69, 8.28, 6.95], "O48": [7.64, 4.31, 2.37], "O49": [1.72, 0.06, 11.41], "O50": [9.88, 5.62, 2.63], "O51": [3.67, 4.69, 4.94], "O55": [3.96, 10.83, 9.34], "O57": [7.1, 3.07, 8.78], "O60": [4.72, 3.87, 10.37], "O61": [3.09, 6.35, 2.89], "O62": [2.87, 2.13, 10.45], "O63": [1.4, 4.41, 6.58], "O64": [11.23, 6.1, 8.83], "O65": [4.25, 10.13, 0.79], "O67": [10.82, 5.91, 11.37], "O69": [12.37, 10.45, 9.54], "O70": [4.79, 1.99, 6.13], "O73": [7.15, 5.51, 10.76], "O74": [1.73, 4.23, 3.27], "O75": [9.49, 3.94, 9.65], "O77": [3.34, -0.17, 5.54], "O79": [10.53, 9.5, 0.42], "O80": [6.64, 3.29, 4.62], "O81": [5.66, 7.87, 0.57], "O82": [5.1, 3.66, 2.53], "O84": [4.54, 1.23, 3.69], "O85": [2.51, 1.93, 1.88], "O87": [1.69, 6.69, 5.09], "O89": [6.98, 5.19, 7.31], "Si93": [2.04, 5.36, 2.15], "Si94": [9.26, -0.32, 1.38], "Si96": [10.97, 5.51, 1.49], "Si98": [8.56, 8.42, 6.2], "Si100": [4.62, 8.88, -0.13], "Si101": [7.1, 7.12, 0.37], "Si102": [11.58, 9.89, 8.17], "Si105": [3.14, 6.18, 4.52], "Si106": [4.66, 0.63, 5.18], "Y108": [5.34, 6.74, 6.91]}}]}